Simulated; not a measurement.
{"subject": "A step of wet etching: the Si–C bond of Si(OSiH₃)₂(OH)–CH₃, attacked in water by HF, with 3 further water molecules", "context": "The cluster is a free molecule that stands for one site of a low-k organosilicate, with no lattice to hold it. The etchant is met in dilute HF. Clusters and etchants are crossed systematically, so this needn't be a workable etch, and one step's rate isn't a film's etch rate.", "cluster_smiles": "O[Si:1](O[SiH3])(O[SiH3])[CH3:2]", "etchant_smiles": "[FH:3]", "numbered_atoms": "1 is the centre, 2 leaves it, and 3 or an atom like it attacks. Protons on N, O, S and halogens are free to move, so the names are of the starting forms.", "total_charge": 0, "method": {"search": "A learned potential (OrbMol-v2), with a correction for the solvent that we fitted to DFT, searched at random for the complexes, intermediates and saddles, with protons passing directly or by way of the other molecules. It kept only paths on which the named etchant breaks the named bond, though a water may bind the centre too, and which leave the cluster's other bonds whole. So an attack by another of the molecules, on another bond or on a capping group may be faster. Most of that search ran on a quicker network that we taught to copy the potential, which then refined the lowest. All structures are closed shells, so no path by way of radicals, or of the solid's own electrons and holes, was searched.", "structures_and_vibrations": "B3LYP-D4 in PySCF, in a C-PCM continuum of water with SMD's radii (but at least 2 Å for metals), then converged the lowest candidates, followed each saddle downhill to both its ends by relaxations in short steps, and gave the vibrations, by differences of its forces. Its basis is def2-SVP on H to F, and def2-TZVP on heavier atoms without the main groups' f functions, with diffuse functions on N, chalcogens and halogens. Every structure, vibration and energy here is from DFT or beyond. ", "energies": "Final energies are single points by PySCF, in the def2-TZVPD basis with density fitting, in SMD's continuum of water at 25 °C, with SMD18's radii for Br and I and at least 2 Å for each metal. Elements past Kr have def2's scalar-relativistic core potentials, and there is no other relativity, no spin–orbit coupling and no counterpoise correction. The second continuum is C-PCM, with 1.2 times the van der Waals radii (1.32 Å for H, and at least 2.4 Å for metals) and no surface tensions. The values in a vacuum are on the same structures. There most ions with two or more negative charges don't bind their last electrons, which only the basis holds in. CCSD(T) is a composite estimate of its basis limit in a vacuum, with ωB97M-V's solvation energy added: Hartree–Fock in quadruple zeta, MP2's correlation extrapolated from triple and quadruple zeta (both by PySCF), and Psi4's DLPNO-CCSD(T) less its local MP2 in triple zeta, with its normal cut-offs, but for a tight one on pairs and looser ones on triples. The bases are jun-cc-pV(n+d)Z for H, B to F and Al to Cl, cc-pwCVnZ for the d block, and aug-cc-pwCVnZ less its highest diffuse shell for the heavier p block, with core potentials from Cu on. The d block's outer cores and the heavier p block's d shells are correlated, and other cores are frozen. On 14 small reactions of ours, the local approximation was 0.014 eV (0.6% of their mean size) from canonical CCSD(T) on average, and at most 0.04 eV (3%), and bound every complex a little too weakly.", "charges_and_bond_orders": "Charges, Wiberg's bond orders (both in intrinsic atomic orbitals) and frontier levels are ωB97M-V's in SMD. Atoms are numbered by their lines in that point's own structure, and angles are in degrees.", "free_energies": "A free energy adds to each method's energy the zero-point and thermal terms of a rigid rotor and harmonic oscillator, with Grimme's free-rotor entropy for soft modes, at 1 mol/L. Each state is the lowest arrangement that was found for it, with no symmetry number or entropy of conformers, so values are for one bond. Changes of conformer and of hydrogen bonds, the moves of protons away from an intermediate's centre or within the reactants' and products' complexes, and a metal's uptake of water are all taken to be fast.", "barriers_and_rates": "The barrier is the largest rise in free energy along the path, from the separate reactants, their complex, or any intermediate that is reached before that rise's top. B3LYP-D4, with estimated thermal terms, judges which minima off the path are so reached. But where such a minimum seemed deep enough to raise the barrier, and its way in lay within about 30 kJ/mol of that top, ωB97M-V at 25 °C settles it for all methods. Every method's barrier is along the path that is lowest by ωB97M-V, which needn't be its own lowest. Rates are Eyring's, with no tunnelling or recrossing. The continuum is that of pure water at 25 °C at every temperature, which is a rough stand-in for a hot or concentrated bath, and its own entropy is counted in the energy. Bringing molecules together costs a gas's entropy here, so a barrier from the separate reactants probably grows too fast with temperature, by roughly 15 kJ/mol in 100 K, and these rates give no reliable activation energy."}, "known_errors": "These calculations missed their check against measurements, in every method. On 31 measured rates of molecules in water, ωB97M-V's barriers are 13 kJ/mol (17%) off on average, which is over a hundredfold in rate. It orders 49 of 53 clearly different pairs of molecules' rates rightly, but its differences are about as far off as the measured ones are large. Against 19 etch rates of Si, Ge and their compounds, each taken as one site's barrier, it's 27 kJ/mol (30%) off, and orders only 16 of 21 clear pairs rightly, so it doesn't predict selectivities. Its 22 activation energies are 30 kJ/mol (51%) too low on average. No molecule tested an oxidation, fluoride's attack on Si, or any bond of Si or Ge but Si–O, and nothing tested HfO₂, ZrO₂, a low-k film or any III–V compound but AlN. In our own tests, three new searches in place of the one, with an earlier and less thorough way of following them up, moved 102 barriers by 4 kJ/mol (6%) on average, 13 of them by over 10, and by at most 26. Converging and vibrating the structures again in a triple-zeta basis on every atom moved 21 smaller cases' barriers by 1.2 kJ/mol (1.4%) on average, and by at most 4. The forces leave out the grid's response. Adding it, on a finer grid, moved 34 structures' free energies by 0.3 kJ/mol on average (0.4% of a typical barrier), and by at most 3.", "separate_reactants": {"about": "The zero of every level is the cluster alone at 1 mol/L, and the etchant together with its waters at 1 mol/L, each in the continuum.", "cluster": {"centre": "Si2", "centre's_charge": 1.85, "centre's_neighbours": [{"atoms": "Si2–C1", "group": "CH₃, which leaves", "length_ang": 1.836, "bond_order": 0.81, "charge": -0.94}, {"atoms": "Si2–O3", "group": "OH", "length_ang": 1.646, "bond_order": 0.76, "charge": -0.91, "hydrogen_bonds_accepted": 0, "angle_from_the_leaving_atom": 108}, {"atoms": "Si2–O4", "group": "O(Si)", "length_ang": 1.638, "bond_order": 0.72, "charge": -1.02, "hydrogen_bonds_accepted": 0, "angle_from_the_leaving_atom": 112}, {"atoms": "Si2–O6", "group": "O(Si)", "length_ang": 1.639, "bond_order": 0.72, "charge": -1.02, "hydrogen_bonds_accepted": 0, "angle_from_the_leaving_atom": 110}], "highest_filled_eV": -10.955, "lowest_empty_eV": 0.766, "imaginary_modes_counted_as_real_per_cm": ["15i"]}, "etchant_with_its_waters": {"molecules": "HF + 3 H₂O", "highest_filled_eV": -11.694}}, "mechanism": "associative: the centre takes a new group, and the bond breaks afterwards", "lowest_path_found": [{"point": "the reactants' complex", "molecules": "Si₃CH₁₀O₃ + HF + 3 H₂O", "free_energy_at_25_C_kJ_per_mol": {"ωB97M-V": 27.0, "PBE0-D3(BJ)": 21.9, "r²SCAN-D4": 22.0, "LC-ωPBE-D3(BJ)": 26.5, "ωB97M-V in C-PCM": 29.1}, "energy_without_thermal_terms_by_ωB97M-V_kJ_per_mol": -34.6, "centre": "Si2", "centre's_charge": 1.83, "centre's_neighbours": [{"atoms": "Si2–C7", "group": "CH₃, which leaves", "length_ang": 1.834, "bond_order": 0.82, "charge": -0.93}, {"atoms": "Si2–O1", "group": "OH", "length_ang": 1.639, "bond_order": 0.77, "charge": -0.9, "hydrogen_bonds_accepted": 1, "angle_from_the_leaving_atom": 110}, {"atoms": "Si2–O3", "group": "O(Si)", "length_ang": 1.637, "bond_order": 0.73, "charge": -1.01, "hydrogen_bonds_accepted": 0, "angle_from_the_leaving_atom": 111}, {"atoms": "Si2–O5", "group": "O(Si)", "length_ang": 1.66, "bond_order": 0.68, "charge": -1.0, "hydrogen_bonds_accepted": 1, "angle_from_the_leaving_atom": 111}]}, {"point": "saddle 1", "what": "Between the two ends of its descents, Si2–F8 forms, H22 moves from F8 to O10 and H25 moves from O10 to O9.", "unstable_mode_per_cm": "503i", "that_mode_mostly_changes": ["O10–H25", "O9–H25"], "free_energy_at_25_C_kJ_per_mol": {"ωB97M-V": 69.5, "PBE0-D3(BJ)": 70.2, "r²SCAN-D4": 59.7, "LC-ωPBE-D3(BJ)": 71.4, "ωB97M-V in C-PCM": 83.6}, "energy_without_thermal_terms_by_ωB97M-V_kJ_per_mol": 5.9, "centre": "Si2", "centre's_charge": 1.79, "centre's_neighbours": [{"atoms": "Si2–C7", "group": "CH₃, which leaves", "length_ang": 1.864, "bond_order": 0.79, "charge": -0.92}, {"atoms": "Si2–O1", "group": "OH", "length_ang": 1.69, "bond_order": 0.69, "charge": -0.87, "hydrogen_bonds_accepted": 1, "angle_from_the_leaving_atom": 120}, {"atoms": "Si2–O3", "group": "O(Si)", "length_ang": 1.721, "bond_order": 0.59, "charge": -1.04, "hydrogen_bonds_accepted": 0, "angle_from_the_leaving_atom": 100}, {"atoms": "Si2–O5", "group": "O(Si)", "length_ang": 1.671, "bond_order": 0.68, "charge": -1.0, "hydrogen_bonds_accepted": 0, "angle_from_the_leaving_atom": 119}, {"atoms": "Si2–F8", "group": "F", "length_ang": 1.983, "bond_order": 0.3, "charge": -0.64, "hydrogen_bonds_accepted": 1, "angle_from_the_leaving_atom": 86}], "other_changing_bonds": [{"atoms": "F8–H22", "length_ang": 1.492, "bond_order": 0.17}, {"atoms": "O9–H25", "length_ang": 1.202, "bond_order": 0.42}, {"atoms": "O10–H25", "length_ang": 1.215, "bond_order": 0.41}]}, {"point": "intermediate 1", "what": "an adduct", "molecules": "Si₃CH₁₀O₃F⁻ + H₃O⁺ + 2 H₂O", "free_energy_at_25_C_kJ_per_mol": {"ωB97M-V": 61.7, "PBE0-D3(BJ)": 63.8, "r²SCAN-D4": 55.9, "LC-ωPBE-D3(BJ)": 64.7, "ωB97M-V in C-PCM": 68.8}, "energy_without_thermal_terms_by_ωB97M-V_kJ_per_mol": -6.9, "centre": "Si2", "centre's_charge": 1.81, "centre's_neighbours": [{"atoms": "Si2–C7", "group": "CH₃, which leaves", "length_ang": 1.87, "bond_order": 0.77, "charge": -0.92}, {"atoms": "Si2–O1", "group": "OH", "length_ang": 1.7, "bond_order": 0.68, "charge": -0.87, "hydrogen_bonds_accepted": 1, "angle_from_the_leaving_atom": 120}, {"atoms": "Si2–O3", "group": "O(Si)", "length_ang": 1.827, "bond_order": 0.46, "charge": -0.98, "hydrogen_bonds_accepted": 1, "angle_from_the_leaving_atom": 93}, {"atoms": "Si2–O5", "group": "O(Si)", "length_ang": 1.679, "bond_order": 0.66, "charge": -1.0, "hydrogen_bonds_accepted": 0, "angle_from_the_leaving_atom": 120}, {"atoms": "Si2–F8", "group": "F", "length_ang": 1.764, "bond_order": 0.46, "charge": -0.66, "hydrogen_bonds_accepted": 0, "angle_from_the_leaving_atom": 94}], "imaginary_modes_counted_as_real_per_cm": ["94i"]}, {"point": "saddle 2", "what": "Between the two ends of its descents, Si2–C7 breaks and H27 moves from O11 to C7.", "unstable_mode_per_cm": "1239i", "that_mode_mostly_changes": ["O11–H27", "C7–H27"], "free_energy_at_25_C_kJ_per_mol": {"ωB97M-V": 171.7, "PBE0-D3(BJ)": 169.5, "r²SCAN-D4": 153.3, "LC-ωPBE-D3(BJ)": 174.4, "ωB97M-V in C-PCM": 175.9}, "energy_without_thermal_terms_by_ωB97M-V_kJ_per_mol": 104.5, "centre": "Si2", "centre's_charge": 1.87, "centre's_neighbours": [{"atoms": "Si2–C7", "group": "CH₄, which leaves", "length_ang": 2.06, "bond_order": 0.44, "charge": -0.87}, {"atoms": "Si2–O1", "group": "OH", "length_ang": 1.676, "bond_order": 0.71, "charge": -0.86, "hydrogen_bonds_accepted": 1, "angle_from_the_leaving_atom": 128}, {"atoms": "Si2–O3", "group": "O(Si)", "length_ang": 1.732, "bond_order": 0.57, "charge": -1.02, "hydrogen_bonds_accepted": 1, "angle_from_the_leaving_atom": 87}, {"atoms": "Si2–O5", "group": "O(Si)", "length_ang": 1.661, "bond_order": 0.68, "charge": -1.01, "hydrogen_bonds_accepted": 0, "angle_from_the_leaving_atom": 114}, {"atoms": "Si2–F8", "group": "F", "length_ang": 1.698, "bond_order": 0.51, "charge": -0.63, "hydrogen_bonds_accepted": 0, "angle_from_the_leaving_atom": 84}], "other_changing_bonds": [{"atoms": "C7–H27", "length_ang": 1.329, "bond_order": 0.46}, {"atoms": "O11–H27", "length_ang": 1.329, "bond_order": 0.33}]}, {"point": "the products' complex", "molecules": "Si₃H₇O₃F + CH₄ + 3 H₂O", "free_energy_at_25_C_kJ_per_mol": {"ωB97M-V": -82.7, "PBE0-D3(BJ)": -76.1, "r²SCAN-D4": -86.3, "LC-ωPBE-D3(BJ)": -76.5, "ωB97M-V in C-PCM": -80.3}, "energy_without_thermal_terms_by_ωB97M-V_kJ_per_mol": -137.0, "centre": "Si2", "centre's_charge": 2.01, "centre's_neighbours": [{"atoms": "Si2–C7", "group": "CH₄, which leaves", "length_ang": 3.819, "bond_order": 0, "charge": -0.67}, {"atoms": "Si2–O1", "group": "OH", "length_ang": 1.613, "bond_order": 0.79, "charge": -0.92, "hydrogen_bonds_accepted": 1}, {"atoms": "Si2–O3", "group": "O(Si)", "length_ang": 1.603, "bond_order": 0.75, "charge": -1.02, "hydrogen_bonds_accepted": 0}, {"atoms": "Si2–O5", "group": "O(Si)", "length_ang": 1.607, "bond_order": 0.75, "charge": -1.01, "hydrogen_bonds_accepted": 0}, {"atoms": "Si2–F8", "group": "F", "length_ang": 1.611, "bond_order": 0.62, "charge": -0.58, "hydrogen_bonds_accepted": 0}]}], "barrier": {"at_25_C_kJ_per_mol": {"ωB97M-V": 171.7, "PBE0-D3(BJ)": 169.5, "r²SCAN-D4": 153.3, "LC-ωPBE-D3(BJ)": 174.4, "ωB97M-V in C-PCM": 175.9}, "range_over_the_methods_kJ_per_mol": 22.6, "that_range_as_percent_of_ωB97M-V's_barrier": 13, "by_ωB97M-V_it_runs": "from the separate reactants to saddle 2", "its_parts_by_ωB97M-V_kJ_per_mol": {"energy_in_a_vacuum": 104.5, "the_continuum": 0.0, "zero_point_energy": 7.1, "thermal_enthalpy": -4.4, "minus_T_times_entropy": 64.6}, "the_same_rise_by_the_structures'_B3LYP-D4_kJ_per_mol": 189.5}, "rates": [{"celsius": 25, "barrier_by_ωB97M-V_kJ_per_mol": 171.7, "log10_of_the_rate_per_second_with_1_mol_per_L_of_etchant": {"ωB97M-V": -17.3, "PBE0-D3(BJ)": -16.9, "r²SCAN-D4": -14.1, "LC-ωPBE-D3(BJ)": -17.8, "ωB97M-V in C-PCM": -18.0}, "log10_of_the_dilute_rate_constant_from_the_separate_reactants_by_ωB97M-V_L_per_mol_s": -17.3}, {"celsius": 80, "barrier_by_ωB97M-V_kJ_per_mol": 183.5, "log10_of_the_rate_per_second_with_1_mol_per_L_of_etchant": {"ωB97M-V": -14.3, "PBE0-D3(BJ)": -13.9, "r²SCAN-D4": -11.5, "LC-ωPBE-D3(BJ)": -14.7, "ωB97M-V in C-PCM": -14.9}}], "another_path": {"mechanism": "associative: the centre takes a new group, and the bond breaks afterwards", "points": ["the reactants' complex", {"point": "saddle 3", "what": "Between the two ends of its descents, Si2–F8 forms, H12 moves from F8 to O1, H22 moves from O10 to O3, H25 moves from O11 to O10 and H27 moves from O1 to O11.", "unstable_mode_per_cm": "135i", "that_mode_mostly_changes": ["Si2–F8", "F8–H12"], "free_energy_at_25_C_kJ_per_mol": {"ωB97M-V": 98.0, "PBE0-D3(BJ)": 100.4, "r²SCAN-D4": 92.2, "LC-ωPBE-D3(BJ)": 100.2, "ωB97M-V in C-PCM": 114.3}, "energy_without_thermal_terms_by_ωB97M-V_kJ_per_mol": 34.5, "centre": "Si2", "centre's_charge": 1.82, "centre's_neighbours": [{"atoms": "Si2–C7", "group": "CH₃, which leaves", "length_ang": 1.845, "bond_order": 0.8, "charge": -0.93}, {"atoms": "Si2–O1", "group": "OH", "length_ang": 1.666, "bond_order": 0.71, "charge": -0.88, "hydrogen_bonds_accepted": 1, "angle_from_the_leaving_atom": 118}, {"atoms": "Si2–O3", "group": "O(Si)", "length_ang": 1.705, "bond_order": 0.61, "charge": -0.99, "hydrogen_bonds_accepted": 1, "angle_from_the_leaving_atom": 103}, {"atoms": "Si2–O5", "group": "O(Si)", "length_ang": 1.639, "bond_order": 0.73, "charge": -1.0, "hydrogen_bonds_accepted": 0, "angle_from_the_leaving_atom": 117}, {"atoms": "Si2–F8", "group": "F", "length_ang": 2.383, "bond_order": 0.15, "charge": -0.71, "hydrogen_bonds_accepted": 1, "angle_from_the_leaving_atom": 87}], "other_changing_bonds": [{"atoms": "F8–H12", "length_ang": 1.847, "bond_order": 0.05}, {"atoms": "O10–H25", "length_ang": 1.1, "bond_order": 0.53}, {"atoms": "O11–H25", "length_ang": 1.358, "bond_order": 0.3}]}, {"point": "intermediate 2", "what": "an adduct", "molecules": "Si₃CH₁₁O₃F + 3 H₂O", "free_energy_at_25_C_kJ_per_mol": {"ωB97M-V": 49.4, "PBE0-D3(BJ)": 55.6, "r²SCAN-D4": 50.4, "LC-ωPBE-D3(BJ)": 54.3, "ωB97M-V in C-PCM": 48.3}, "energy_without_thermal_terms_by_ωB97M-V_kJ_per_mol": -17.3, "centre": "Si2", "centre's_charge": 1.83, "centre's_neighbours": [{"atoms": "Si2–C7", "group": "CH₃, which leaves", "length_ang": 1.857, "bond_order": 0.8, "charge": -0.92}, {"atoms": "Si2–O1", "group": "OH", "length_ang": 1.676, "bond_order": 0.71, "charge": -0.87, "hydrogen_bonds_accepted": 1, "angle_from_the_leaving_atom": 120}, {"atoms": "Si2–O3", "group": "O(Si)", "length_ang": 1.66, "bond_order": 0.68, "charge": -1.01, "hydrogen_bonds_accepted": 0, "angle_from_the_leaving_atom": 120}, {"atoms": "Si2–O5", "group": "OH(Si)", "length_ang": 2.009, "bond_order": 0.31, "charge": -0.85, "hydrogen_bonds_accepted": 0, "angle_from_the_leaving_atom": 88}, {"atoms": "Si2–F8", "group": "F", "length_ang": 1.704, "bond_order": 0.52, "charge": -0.63, "hydrogen_bonds_accepted": 0, "angle_from_the_leaving_atom": 98}]}, {"point": "saddle 4", "what": "Between the two ends of its descents, Si2–C7 breaks, H22 moves from O9 to C7, H23 moves from O10 to O11, H24 moves from O11 to O9 and H25 moves from O5 to O10.", "unstable_mode_per_cm": "1256i", "that_mode_mostly_changes": ["O9–H22", "C7–H22"], "free_energy_at_25_C_kJ_per_mol": {"ωB97M-V": 174.1, "PBE0-D3(BJ)": 172.5, "r²SCAN-D4": 156.4, "LC-ωPBE-D3(BJ)": 176.0, "ωB97M-V in C-PCM": 180.4}, "energy_without_thermal_terms_by_ωB97M-V_kJ_per_mol": 111.8, "centre": "Si2", "centre's_charge": 1.86, "centre's_neighbours": [{"atoms": "Si2–C7", "group": "CH₄, which leaves", "length_ang": 2.051, "bond_order": 0.45, "charge": -0.88}, {"atoms": "Si2–O1", "group": "OH", "length_ang": 1.664, "bond_order": 0.74, "charge": -0.9, "hydrogen_bonds_accepted": 0, "angle_from_the_leaving_atom": 126}, {"atoms": "Si2–O3", "group": "O(Si)", "length_ang": 1.666, "bond_order": 0.68, "charge": -1.01, "hydrogen_bonds_accepted": 0, "angle_from_the_leaving_atom": 114}, {"atoms": "Si2–O5", "group": "O(Si)", "length_ang": 1.727, "bond_order": 0.56, "charge": -1.01, "hydrogen_bonds_accepted": 1, "angle_from_the_leaving_atom": 87}, {"atoms": "Si2–F8", "group": "F", "length_ang": 1.72, "bond_order": 0.49, "charge": -0.63, "hydrogen_bonds_accepted": 0, "angle_from_the_leaving_atom": 85}], "other_changing_bonds": [{"atoms": "C7–H22", "length_ang": 1.336, "bond_order": 0.45}, {"atoms": "O9–H22", "length_ang": 1.312, "bond_order": 0.33}], "other_imaginary_modes_counted_as_real_per_cm": ["12i"]}, "the products' complex"], "barrier_at_25_C_kJ_per_mol": {"ωB97M-V": 174.1, "PBE0-D3(BJ)": 172.5, "r²SCAN-D4": 156.4, "LC-ωPBE-D3(BJ)": 176.0, "ωB97M-V in C-PCM": 180.4}}, "net_reaction": {"about": "That bond's reaction with the neutral reagent, between separate molecules in the continuum with no explicit water, each at 1 mol/L but for water, which is pure. Against eight measured equilibria, ωB97M-V's net reactions are 28 kJ/mol (109%) too favourable for the four in which HF replaces a borate's OH, and 6 (47%) off on average for the rest. Against the NBS tables (Wagman et al., J. Phys. Chem. Ref. Data 11, Suppl. 2, 1982), ωB97M-V in SMD hydrates a lone HF 14 kJ/mol (43%) too weakly, and a water 4 kJ/mol (16%) too strongly, which by itself makes the side with HF too high.", "smiles": "C[Si](O)(O[SiH3])O[SiH3] + F >> C + O[Si](F)(O[SiH3])O[SiH3]", "free_energy_at_25_C_kJ_per_mol": {"ωB97M-V": -127.1, "PBE0-D3(BJ)": -120.1, "r²SCAN-D4": -133.5, "LC-ωPBE-D3(BJ)": -120.8, "CCSD(T)": -130.2, "ωB97M-V in C-PCM": -133.3}, "energy_without_thermal_terms_by_ωB97M-V_kJ_per_mol": -126.7}, "other_saddles_or_held_points": {"about": "These are the structures' own B3LYP-D4 energies, with no thermal terms, above the reactants' complex. None is on the paths above.", "list": [{"between": ["the reactants' complex", "an adduct"], "is_a_saddle": true, "energy_kJ_per_mol": 69.6, "changing_bonds_ang": ["O–H 1.56", "Si–F 1.93", "F–H 1.48", "O–H 1.02", "O–H 1.18", "O–H 1.02", "O–H 1.24"]}, {"between": ["the products' complex", "a side reaction's product"], "is_a_saddle": true, "energy_kJ_per_mol": 177.0, "changing_bonds_ang": ["Si–C 2.06", "C–H 1.35", "O–H 1.29"]}]}, "starts_in_the_search": 8511, "series": ["Si–CH₃, with OH or OSiH₃ on the centre, in which what changes is the number of OSiH₃ groups on the centre", "Si(OSiH₃)₂(OH)–CH₃ with each etchant"], "structures_ang": {"the separate cluster": ["C -2.370 0.268 -0.592", "Si -0.568 0.614 -0.525", "O -0.275 1.961 -1.425", "O 0.326 -0.616 -1.134", "Si 1.053 -2.071 -0.889", "O -0.092 0.852 1.025", "Si 1.154 0.907 2.098", "H -2.609 -0.626 0.006", "H -2.947 1.116 -0.190", "H -2.694 0.088 -1.629", "H 0.640 2.259 -1.546", "H 2.512 -1.926 -1.109", "H 0.805 -2.539 0.496", "H 0.502 -3.053 -1.853", "H 1.724 2.275 2.136", "H 0.633 0.546 3.437", "H 2.209 -0.055 1.694"], "the reactants' complex": ["O -1.123 -0.274 0.981", "Si -0.985 -0.137 -0.647", "O -0.903 -1.611 -1.355", "Si -0.434 -3.186 -1.236", "O 0.462 0.608 -0.976", "Si 1.741 0.334 -2.002", "C -2.392 0.840 -1.303", "F 2.613 0.863 2.318", "O -1.185 2.108 2.422", "O 1.173 2.371 1.134", "O 0.973 -1.333 2.229", "H -0.359 -0.693 1.475", "H 0.148 -3.598 -2.534", "H -1.614 -4.028 -0.926", "H 0.579 -3.336 -0.162", "H 1.310 0.526 -3.407", "H 2.244 -1.048 -1.821", "H 2.792 1.313 -1.648", "H -3.349 0.343 -1.080", "H -2.305 0.954 -2.395", "H -2.407 1.843 -0.849", "H 2.000 1.535 1.812", "H -1.901 2.690 2.123", "H -1.336 1.253 1.957", "H 0.319 2.408 1.645", "H 0.937 1.878 0.319", "H 1.641 -0.614 2.271", "H 1.363 -2.011 1.655"], "saddle 1": ["O -0.823 -1.178 1.191", "Si -0.271 -1.207 -0.406", "O -1.877 -1.110 -1.019", "Si -2.685 0.034 -1.852", "O 0.205 0.235 -1.104", "Si 1.611 0.975 -1.508", "C 0.263 -2.815 -1.184", "F 1.525 -1.189 0.433", "O 0.600 2.242 2.233", "O 2.079 0.334 2.348", "O -1.778 1.258 1.926", "H -0.123 -1.310 1.846", "H -4.078 -0.445 -2.056", "H -2.093 0.296 -3.191", "H -2.754 1.328 -1.118", "H 1.278 2.014 -2.515", "H 2.580 0.028 -2.113", "H 2.243 1.647 -0.347", "H 0.553 -3.545 -0.412", "H 1.149 -2.651 -1.819", "H -0.531 -3.256 -1.803", "H 1.901 -0.282 1.557", "H 0.829 2.784 1.460", "H -0.353 1.905 2.085", "H 1.346 1.300 2.272", "H 3.002 0.629 2.279", "H -2.255 1.642 1.173", "H -1.543 0.337 1.642"], "intermediate 1": ["O -1.342 0.348 -1.390", "Si -0.237 -0.789 -0.776", "O 0.748 0.609 -0.135", "Si 2.289 0.982 -0.593", "O 1.100 -1.225 -1.694", "Si 1.414 -2.346 -2.851", "C -0.487 -1.504 0.934", "F -1.178 -2.057 -1.565", "O -2.556 2.107 0.282", "O -0.337 2.056 1.573", "O -0.437 0.738 3.819", "H -2.046 -0.082 -1.898", "H 3.272 -0.070 -0.239", "H 2.407 1.306 -2.036", "H 2.648 2.206 0.174", "H 0.564 -2.152 -4.053", "H 1.232 -3.729 -2.345", "H 2.834 -2.170 -3.245", "H -1.169 -0.848 1.501", "H -0.922 -2.513 0.920", "H 0.463 -1.531 1.489", "H -2.177 1.501 -0.409", "H 0.160 1.430 0.872", "H -2.737 2.944 -0.173", "H -1.270 2.173 1.172", "H -0.417 1.551 2.448", "H -0.880 -0.117 3.695", "H -0.938 1.181 4.523"], "saddle 2": ["O -1.070 1.255 0.260", "Si -0.281 -0.198 0.539", "O -0.301 -0.650 -1.133", "Si -0.835 -2.037 -1.844", "O -1.201 -1.499 1.006", "Si -1.736 -2.162 2.414", "C 1.743 -0.577 0.510", "F 0.007 0.295 2.138", "O 0.297 3.510 1.001", "O 0.819 1.308 -2.743", "O 1.937 1.875 -0.371", "H -1.368 1.363 -0.655", "H -2.305 -2.197 -1.725", "H -0.168 -3.235 -1.278", "H -0.488 -1.935 -3.284", "H -0.597 -2.595 3.260", "H -2.555 -3.344 2.056", "H -2.572 -1.200 3.174", "H 2.418 -0.312 1.335", "H 1.287 -1.532 0.841", "H 2.283 -0.855 -0.405", "H -0.011 4.300 0.531", "H 0.129 1.906 -3.069", "H -0.378 2.815 0.816", "H 0.335 0.577 -2.291", "H 1.428 2.586 0.109", "H 1.602 0.684 0.113", "H 1.581 1.852 -1.303"], "the products' complex": ["O -0.007 0.151 -1.829", "Si -0.110 1.639 -1.215", "O 1.059 1.989 -0.176", "Si 2.503 2.005 0.612", "O -1.565 1.889 -0.581", "Si -2.723 1.770 0.585", "C 0.062 -0.689 1.807", "F 0.008 2.686 -2.434", "O 1.944 -1.523 -1.453", "O -1.884 -1.850 -1.311", "O 0.236 -3.457 -0.570", "H -1.318 -1.070 -1.507", "H 3.195 0.711 0.404", "H 2.248 2.218 2.054", "H 3.329 3.109 0.073", "H -2.156 2.172 1.893", "H -3.834 2.673 0.211", "H -3.208 0.371 0.654", "H -0.049 -1.420 2.621", "H 0.002 0.329 2.216", "H -0.739 -0.841 1.071", "H 0.803 -0.439 -1.685", "H 2.540 -1.241 -0.742", "H 1.034 -0.833 1.315", "H -2.447 -1.567 -0.574", "H -0.589 -2.944 -0.759", "H 0.251 -3.563 0.393", "H 1.416 -2.273 -1.073"], "saddle 3": ["O 0.549 1.451 0.314", "Si -0.130 -0.025 -0.053", "O 1.174 -0.678 -0.937", "Si 1.228 -1.167 -2.527", "O -1.270 -0.022 -1.230", "Si -2.812 0.536 -1.430", "C -0.336 -1.242 1.318", "F -1.835 1.254 1.012", "O -3.665 0.438 2.619", "O 3.435 -0.637 0.357", "O 3.067 1.624 1.220", "H -0.141 1.954 0.793", "H 0.946 -0.035 -3.440", "H 0.262 -2.262 -2.770", "H 2.607 -1.658 -2.756", "H -2.891 2.013 -1.429", "H -3.200 0.070 -2.788", "H -3.766 -0.059 -0.468", "H -1.176 -1.005 1.982", "H 0.590 -1.279 1.915", "H -0.491 -2.245 0.887", "H 2.564 -0.751 -0.155", "H -4.263 -0.099 2.080", "H -2.955 0.742 1.981", "H 3.369 0.374 0.783", "H 3.438 -1.289 1.081", "H 2.124 1.707 0.906", "H 3.577 2.294 0.736"], "intermediate 2": ["O -0.877 1.412 0.306", "Si 0.789 1.248 0.238", "O 1.472 0.889 -1.233", "Si 2.122 1.703 -2.507", "O 0.380 -0.719 0.221", "Si 0.777 -1.764 -1.033", "C 1.762 0.971 1.796", "F 1.054 2.924 0.089", "O -3.331 -1.866 1.235", "O -0.841 -1.693 2.245", "O -2.699 -0.264 -0.870", "H -1.179 2.333 0.303", "H 3.328 2.459 -2.093", "H 1.134 2.639 -3.097", "H 2.502 0.689 -3.518", "H 2.242 -1.859 -1.194", "H 0.245 -3.081 -0.607", "H 0.127 -1.362 -2.296", "H 2.129 1.914 2.226", "H 2.627 0.323 1.584", "H 1.147 0.455 2.550", "H -2.042 0.358 -0.473", "H -3.525 -2.756 0.905", "H -1.791 -1.782 1.955", "H -0.848 -1.054 2.975", "H -0.105 -1.099 1.043", "H -3.426 0.297 -1.176", "H -3.172 -1.314 0.425"], "saddle 4": ["O 0.794 1.412 -0.778", "Si 0.850 -0.102 -0.090", "O 1.981 -0.424 1.090", "Si 3.495 -1.063 1.162", "O -0.355 0.324 1.071", "Si -0.409 -0.025 2.681", "C -0.335 -1.702 -0.582", "F 1.896 -0.695 -1.321", "O -0.985 -0.182 -2.603", "O -2.116 2.324 0.462", "O -2.628 1.783 -2.125", "H 1.325 1.498 -1.582", "H 3.508 -2.461 0.663", "H 3.903 -1.054 2.587", "H 4.461 -0.255 0.377", "H -1.773 0.325 3.149", "H -0.176 -1.469 2.933", "H 0.571 0.770 3.462", "H -0.146 -2.418 -1.396", "H 0.308 -2.101 0.228", "H -1.358 -1.771 -0.192", "H -0.560 -0.764 -1.507", "H -2.492 2.025 -1.168", "H -1.655 0.559 -2.414", "H -1.445 1.625 0.659", "H -1.637 3.163 0.549", "H -1.460 -0.857 -3.117", "H -3.562 1.535 -2.199"]}, "run_times": ["search by a learned potential (OrbMol-v2) plus a model of solvation (28 atoms): 736 s on 32 vCPUs (AMD EPYC).", "convergence of saddles, with the descents to their ends, by B3LYP-D4 in C-PCM water, in PySCF, 7 runs (28 atoms): 558 to 1,738 s each on 8 vCPUs (AMD EPYC, Intel Xeon).", "relaxation of the lowest candidates by B3LYP-D4 in C-PCM water, in PySCF, 6 runs (17 to 28 atoms): 136 to 738 s each on 8 vCPUs (AMD EPYC).", "vibrations by B3LYP-D4 in C-PCM water, in PySCF, 10 runs (14 to 28 atoms): 130 to 1,606 s each on 16 vCPUs (AMD EPYC, Intel Xeon).", "search by a learned potential (OrbMol-v2) plus a model of solvation, 3 runs (11 to 17 atoms): 109 to 240 s each on 16 vCPUs (AMD EPYC).", "relaxation of the lowest candidates by B3LYP-D4 in C-PCM water, in PySCF, 4 runs (2 to 14 atoms): 12 to 327 s each on 4 vCPUs (AMD EPYC).", "vibrations by B3LYP-D4 in C-PCM water, in PySCF, 3 runs (2 to 11 atoms): 7 to 113 s each on 4 vCPUs (AMD EPYC).", "search by a learned potential (OrbMol-v2) plus a model of solvation, 2 runs (2 to 5 atoms): 11 to 12 s each on 4 vCPUs (AMD EPYC).", "def2-TZVPD single points in PySCF, in four functionals in SMD water, and in ωB97M-V also in C-PCM and a vacuum, 13 runs (2 to 28 atoms): 11 to 1,105 s each on 4 vCPUs (AMD EPYC)."]}